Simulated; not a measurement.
{"subject": "A step of wet etching: the Si–O bond of Si(OSiH₃)₂(CH₃)–OSiH₃, attacked in water by HF₂⁻ with NH₄⁺, with 3 further water molecules", "context": "The cluster is a free molecule that stands for one site of a low-k organosilicate, with no lattice to hold it. The etchant is met in buffered HF. Clusters and etchants are crossed systematically, so this needn't be a workable etch, and one step's rate isn't a film's etch rate.", "cluster_smiles": "C[Si:1](O[SiH3])(O[SiH3])[O:2][SiH3]", "etchant_smiles": "[F-:3].F.[NH4+]", "numbered_atoms": "1 is the centre, 2 leaves it, and 3 or an atom like it attacks. Protons on N, O, S and halogens are free to move, so the names are of the starting forms.", "total_charge": 0, "method": {"search": "A learned potential (OrbMol-v2), with a correction for the solvent that we fitted to DFT, searched at random for the complexes, intermediates and saddles, with protons passing directly or by way of the other molecules. It kept only paths on which the named etchant breaks the named bond, though a water may bind the centre too, and which leave the cluster's other bonds whole. So an attack by another of the molecules, on another bond or on a capping group may be faster. Most of that search ran on a quicker network that we taught to copy the potential, which then refined the lowest. All structures are closed shells, so no path by way of radicals, or of the solid's own electrons and holes, was searched.", "structures_and_vibrations": "B3LYP-D4 in PySCF, in a C-PCM continuum of water with SMD's radii (but at least 2 Å for metals), then converged the lowest candidates, followed each saddle downhill to both its ends by relaxations in short steps, and gave the vibrations, by differences of its forces. Its basis is def2-SVP on H to F, and def2-TZVP on heavier atoms without the main groups' f functions, with diffuse functions on N, chalcogens and halogens. Every structure, vibration and energy here is from DFT or beyond. ", "energies": "Final energies are single points by PySCF, in the def2-TZVPD basis with density fitting, in SMD's continuum of water at 25 °C, with SMD18's radii for Br and I and at least 2 Å for each metal. Elements past Kr have def2's scalar-relativistic core potentials, and there is no other relativity, no spin–orbit coupling and no counterpoise correction. The second continuum is C-PCM, with 1.2 times the van der Waals radii (1.32 Å for H, and at least 2.4 Å for metals) and no surface tensions. The values in a vacuum are on the same structures. There most ions with two or more negative charges don't bind their last electrons, which only the basis holds in. CCSD(T) is a composite estimate of its basis limit in a vacuum, with ωB97M-V's solvation energy added: Hartree–Fock in quadruple zeta, MP2's correlation extrapolated from triple and quadruple zeta (both by PySCF), and Psi4's DLPNO-CCSD(T) less its local MP2 in triple zeta, with its normal cut-offs, but for a tight one on pairs and looser ones on triples. The bases are jun-cc-pV(n+d)Z for H, B to F and Al to Cl, cc-pwCVnZ for the d block, and aug-cc-pwCVnZ less its highest diffuse shell for the heavier p block, with core potentials from Cu on. The d block's outer cores and the heavier p block's d shells are correlated, and other cores are frozen. On 14 small reactions of ours, the local approximation was 0.014 eV (0.6% of their mean size) from canonical CCSD(T) on average, and at most 0.04 eV (3%), and bound every complex a little too weakly.", "charges_and_bond_orders": "Charges, Wiberg's bond orders (both in intrinsic atomic orbitals) and frontier levels are ωB97M-V's in SMD. Atoms are numbered by their lines in that point's own structure, and angles are in degrees.", "free_energies": "A free energy adds to each method's energy the zero-point and thermal terms of a rigid rotor and harmonic oscillator, with Grimme's free-rotor entropy for soft modes, at 1 mol/L. Each state is the lowest arrangement that was found for it, with no symmetry number or entropy of conformers, so values are for one bond. Changes of conformer and of hydrogen bonds, the moves of protons away from an intermediate's centre or within the reactants' and products' complexes, and a metal's uptake of water are all taken to be fast.", "barriers_and_rates": "The barrier is the largest rise in free energy along the path, from the separate reactants, their complex, or any intermediate that is reached before that rise's top. B3LYP-D4, with estimated thermal terms, judges which minima off the path are so reached. But where such a minimum seemed deep enough to raise the barrier, and its way in lay within about 30 kJ/mol of that top, ωB97M-V at 25 °C settles it for all methods. Every method's barrier is along the path that is lowest by ωB97M-V, which needn't be its own lowest. Rates are Eyring's, with no tunnelling or recrossing. The continuum is that of pure water at 25 °C at every temperature, which is a rough stand-in for a hot or concentrated bath, and its own entropy is counted in the energy. Bringing molecules together costs a gas's entropy here, so a barrier from the separate reactants probably grows too fast with temperature, by roughly 15 kJ/mol in 100 K, and these rates give no reliable activation energy."}, "known_errors": "These calculations missed their check against measurements, in every method. On 31 measured rates of molecules in water, ωB97M-V's barriers are 13 kJ/mol (17%) off on average, which is over a hundredfold in rate. It orders 49 of 53 clearly different pairs of molecules' rates rightly, but its differences are about as far off as the measured ones are large. Against 19 etch rates of Si, Ge and their compounds, each taken as one site's barrier, it's 27 kJ/mol (30%) off, and orders only 16 of 21 clear pairs rightly, so it doesn't predict selectivities. Its 22 activation energies are 30 kJ/mol (51%) too low on average. No molecule tested an oxidation, fluoride's attack on Si, or any bond of Si or Ge but Si–O, and nothing tested HfO₂, ZrO₂, a low-k film or any III–V compound but AlN. For Si–O bonds, ωB97M-V's barriers are 13 kJ/mol (19%) too high on average for four methylsiloxanes with H₃O⁺ and OH⁻, but 30 (30%) too low against six etch rates of silica. In our own tests, three new searches in place of the one, with an earlier and less thorough way of following them up, moved 102 barriers by 4 kJ/mol (6%) on average, 13 of them by over 10, and by at most 26. Converging and vibrating the structures again in a triple-zeta basis on every atom moved 21 smaller cases' barriers by 1.2 kJ/mol (1.4%) on average, and by at most 4. The forces leave out the grid's response. Adding it, on a finer grid, moved 34 structures' free energies by 0.3 kJ/mol on average (0.4% of a typical barrier), and by at most 3.", "separate_reactants": {"about": "The zero of every level is the cluster alone at 1 mol/L, and the etchant together with its waters at 1 mol/L, each in the continuum. That leaves out the coming together of HF₂⁻ and NH₄⁺ from a dilute bath, whose free energy is +11 kJ/mol by ωB97M-V at 1 mol/L, from three waters round each.", "cluster": {"centre": "Si2", "centre's_charge": 1.84, "centre's_neighbours": [{"atoms": "Si2–O7", "group": "O(Si), which leaves", "length_ang": 1.637, "bond_order": 0.72, "charge": -1.01, "hydrogen_bonds_accepted": 0}, {"atoms": "Si2–C1", "group": "CH₃", "length_ang": 1.834, "bond_order": 0.82, "charge": -0.93, "angle_from_the_leaving_atom": 111}, {"atoms": "Si2–O3", "group": "O(Si)", "length_ang": 1.637, "bond_order": 0.72, "charge": -1.01, "hydrogen_bonds_accepted": 0, "angle_from_the_leaving_atom": 108}, {"atoms": "Si2–O5", "group": "O(Si)", "length_ang": 1.637, "bond_order": 0.72, "charge": -1.01, "hydrogen_bonds_accepted": 0, "angle_from_the_leaving_atom": 108}], "highest_filled_eV": -10.901, "lowest_empty_eV": 0.839}, "etchant_with_its_waters": {"molecules": "HF₂⁻ + NH₄⁺ + 3 H₂O", "highest_filled_eV": -11.541}}, "mechanism": "associative: the centre takes a new group, and the bond breaks afterwards", "lowest_path_found": [{"point": "the reactants' complex", "molecules": "Si₄CH₁₂O₃ + HF₂⁻ + NH₄⁺ + 3 H₂O", "free_energy_at_25_C_kJ_per_mol": {"ωB97M-V": 34.6, "PBE0-D3(BJ)": 31.3, "r²SCAN-D4": 28.9, "LC-ωPBE-D3(BJ)": 33.4, "ωB97M-V in C-PCM": 42.3}, "energy_without_thermal_terms_by_ωB97M-V_kJ_per_mol": -31.1, "centre": "Si2", "centre's_charge": 1.83, "centre's_neighbours": [{"atoms": "Si2–O7", "group": "O(Si), which leaves", "length_ang": 1.643, "bond_order": 0.71, "charge": -1.0, "hydrogen_bonds_accepted": 1}, {"atoms": "Si2–C1", "group": "CH₃", "length_ang": 1.837, "bond_order": 0.81, "charge": -0.94, "angle_from_the_leaving_atom": 112}, {"atoms": "Si2–O3", "group": "O(Si)", "length_ang": 1.64, "bond_order": 0.72, "charge": -1.0, "hydrogen_bonds_accepted": 1, "angle_from_the_leaving_atom": 106}, {"atoms": "Si2–O5", "group": "O(Si)", "length_ang": 1.629, "bond_order": 0.74, "charge": -1.01, "hydrogen_bonds_accepted": 0, "angle_from_the_leaving_atom": 107}], "imaginary_modes_counted_as_real_per_cm": ["19i"]}, {"point": "saddle 1", "what": "Between the two ends of its descents, Si2–F9 forms.", "unstable_mode_per_cm": "101i", "that_mode_mostly_changes": ["Si2–F9"], "free_energy_at_25_C_kJ_per_mol": {"ωB97M-V": 62.3, "PBE0-D3(BJ)": 71.5, "r²SCAN-D4": 61.8, "LC-ωPBE-D3(BJ)": 68.3, "ωB97M-V in C-PCM": 66.1}, "energy_without_thermal_terms_by_ωB97M-V_kJ_per_mol": -8.4, "centre": "Si2", "centre's_charge": 1.78, "centre's_neighbours": [{"atoms": "Si2–O7", "group": "O(Si), which leaves", "length_ang": 1.723, "bond_order": 0.58, "charge": -1.01, "hydrogen_bonds_accepted": 1}, {"atoms": "Si2–C1", "group": "CH₃", "length_ang": 1.858, "bond_order": 0.81, "charge": -0.9, "angle_from_the_leaving_atom": 100}, {"atoms": "Si2–O3", "group": "O(Si)", "length_ang": 1.654, "bond_order": 0.71, "charge": -1.0, "hydrogen_bonds_accepted": 0, "angle_from_the_leaving_atom": 96}, {"atoms": "Si2–O5", "group": "O(Si)", "length_ang": 1.653, "bond_order": 0.7, "charge": -1.0, "hydrogen_bonds_accepted": 0, "angle_from_the_leaving_atom": 97}, {"atoms": "Si2–F9", "group": "F", "length_ang": 2.133, "bond_order": 0.23, "charge": -0.63, "hydrogen_bonds_accepted": 2, "angle_from_the_leaving_atom": 177}]}, {"point": "intermediate 1", "what": "an adduct", "molecules": "Si₄CH₁₂O₃F⁻ + HF + NH₄⁺ + 3 H₂O", "free_energy_at_25_C_kJ_per_mol": {"ωB97M-V": 58.6, "PBE0-D3(BJ)": 63.9, "r²SCAN-D4": 54.9, "LC-ωPBE-D3(BJ)": 62.1, "ωB97M-V in C-PCM": 63.4}, "energy_without_thermal_terms_by_ωB97M-V_kJ_per_mol": -15.1, "centre": "Si2", "centre's_charge": 1.78, "centre's_neighbours": [{"atoms": "Si2–O7", "group": "O(Si), which leaves", "length_ang": 1.785, "bond_order": 0.51, "charge": -1.02, "hydrogen_bonds_accepted": 1}, {"atoms": "Si2–C1", "group": "CH₃", "length_ang": 1.867, "bond_order": 0.79, "charge": -0.91, "angle_from_the_leaving_atom": 94}, {"atoms": "Si2–O3", "group": "O(Si)", "length_ang": 1.664, "bond_order": 0.7, "charge": -1.0, "hydrogen_bonds_accepted": 0, "angle_from_the_leaving_atom": 90}, {"atoms": "Si2–O5", "group": "O(Si)", "length_ang": 1.7, "bond_order": 0.63, "charge": -0.99, "hydrogen_bonds_accepted": 1, "angle_from_the_leaving_atom": 90}, {"atoms": "Si2–F9", "group": "F", "length_ang": 1.829, "bond_order": 0.4, "charge": -0.62, "hydrogen_bonds_accepted": 1, "angle_from_the_leaving_atom": 175}]}, {"point": "saddle 2", "what": "Between the two ends of its descents, Si2–O7 breaks and H36 moves from F9 to O7.", "unstable_mode_per_cm": "64i", "that_mode_mostly_changes": ["Si2–O7"], "free_energy_at_25_C_kJ_per_mol": {"ωB97M-V": 62.9, "PBE0-D3(BJ)": 68.8, "r²SCAN-D4": 63.9, "LC-ωPBE-D3(BJ)": 66.7, "ωB97M-V in C-PCM": 66.8}, "energy_without_thermal_terms_by_ωB97M-V_kJ_per_mol": -7.5, "centre": "Si2", "centre's_charge": 1.82, "centre's_neighbours": [{"atoms": "Si2–O7", "group": "OH(Si), which leaves", "length_ang": 2.127, "bond_order": 0.26, "charge": -0.89, "hydrogen_bonds_accepted": 0}, {"atoms": "Si2–C1", "group": "CH₃", "length_ang": 1.853, "bond_order": 0.81, "charge": -0.91, "angle_from_the_leaving_atom": 86}, {"atoms": "Si2–O3", "group": "O(Si)", "length_ang": 1.65, "bond_order": 0.7, "charge": -1.0, "hydrogen_bonds_accepted": 0, "angle_from_the_leaving_atom": 82}, {"atoms": "Si2–O5", "group": "O(Si)", "length_ang": 1.664, "bond_order": 0.69, "charge": -0.99, "hydrogen_bonds_accepted": 1, "angle_from_the_leaving_atom": 84}, {"atoms": "Si2–F10", "group": "F", "length_ang": 1.686, "bond_order": 0.53, "charge": -0.63, "hydrogen_bonds_accepted": 0, "angle_from_the_leaving_atom": 176}], "other_changing_bonds": [{"atoms": "O7–H36", "length_ang": 1.085, "bond_order": 0.55}, {"atoms": "F9–H36", "length_ang": 1.3, "bond_order": 0.28}], "other_imaginary_modes_counted_as_real_per_cm": ["14i"]}, {"point": "the products' complex", "molecules": "Si₃CH₉O₂F + SiH₄O + F⁻ + NH₄⁺ + 3 H₂O", "free_energy_at_25_C_kJ_per_mol": {"ωB97M-V": 36.6, "PBE0-D3(BJ)": 36.0, "r²SCAN-D4": 32.1, "LC-ωPBE-D3(BJ)": 38.1, "ωB97M-V in C-PCM": 47.6}, "energy_without_thermal_terms_by_ωB97M-V_kJ_per_mol": -34.8, "centre": "Si2", "centre's_charge": 1.89, "centre's_neighbours": [{"atoms": "Si2–O7", "group": "OH(Si), which leaves", "length_ang": 3.904, "bond_order": 0, "charge": -0.91, "hydrogen_bonds_accepted": 1}, {"atoms": "Si2–C1", "group": "CH₃", "length_ang": 1.829, "bond_order": 0.83, "charge": -0.94}, {"atoms": "Si2–O3", "group": "O(Si)", "length_ang": 1.614, "bond_order": 0.76, "charge": -1.01, "hydrogen_bonds_accepted": 0}, {"atoms": "Si2–O5", "group": "O(Si)", "length_ang": 1.632, "bond_order": 0.73, "charge": -1.0, "hydrogen_bonds_accepted": 1}, {"atoms": "Si2–F9", "group": "F", "length_ang": 1.623, "bond_order": 0.62, "charge": -0.59, "hydrogen_bonds_accepted": 0}]}], "barrier": {"at_25_C_kJ_per_mol": {"ωB97M-V": 62.9, "PBE0-D3(BJ)": 71.5, "r²SCAN-D4": 63.9, "LC-ωPBE-D3(BJ)": 68.3, "ωB97M-V in C-PCM": 66.8}, "range_over_the_methods_kJ_per_mol": 8.6, "that_range_as_percent_of_ωB97M-V's_barrier": 14, "by_ωB97M-V_it_runs": "from the separate reactants to saddle 2", "its_parts_by_ωB97M-V_kJ_per_mol": {"energy_in_a_vacuum": -13.3, "the_continuum": 5.7, "zero_point_energy": 10.7, "thermal_enthalpy": -2.4, "minus_T_times_entropy": 62.2}, "the_same_rise_by_the_structures'_B3LYP-D4_kJ_per_mol": 75.4}, "rates": [{"celsius": 25, "barrier_by_ωB97M-V_kJ_per_mol": 62.9, "log10_of_the_rate_per_second_with_1_mol_per_L_of_etchant_with_its_parts_together": {"ωB97M-V": 1.8, "PBE0-D3(BJ)": 0.3, "r²SCAN-D4": 1.6, "LC-ωPBE-D3(BJ)": 0.8, "ωB97M-V in C-PCM": 1.1}}, {"celsius": 80, "barrier_by_ωB97M-V_kJ_per_mol": 74.0, "log10_of_the_rate_per_second_with_1_mol_per_L_of_etchant_with_its_parts_together": {"ωB97M-V": 1.9, "PBE0-D3(BJ)": 0.6, "r²SCAN-D4": 1.8, "LC-ωPBE-D3(BJ)": 1.1, "ωB97M-V in C-PCM": 1.3}}], "another_path": {"mechanism": "associative: the centre takes a new group, and the bond breaks afterwards", "points": ["the reactants' complex", "saddle 1", "intermediate 1", {"point": "saddle 3", "what": "Between the two ends of its descents, H37 moves from O14 to O5.", "unstable_mode_per_cm": "440i", "that_mode_mostly_changes": ["O14–H37", "O5–H37"], "free_energy_at_25_C_kJ_per_mol": {"ωB97M-V": 65.8, "PBE0-D3(BJ)": 66.5, "r²SCAN-D4": 56.6, "LC-ωPBE-D3(BJ)": 66.0, "ωB97M-V in C-PCM": 72.2}, "energy_without_thermal_terms_by_ωB97M-V_kJ_per_mol": -9.2, "centre": "Si2", "centre's_charge": 1.81, "centre's_neighbours": [{"atoms": "Si2–O7", "group": "O(Si), which leaves", "length_ang": 1.679, "bond_order": 0.67, "charge": -1.0, "hydrogen_bonds_accepted": 1}, {"atoms": "Si2–C1", "group": "CH₃", "length_ang": 1.862, "bond_order": 0.79, "charge": -0.92, "angle_from_the_leaving_atom": 120}, {"atoms": "Si2–O3", "group": "O(Si)", "length_ang": 1.667, "bond_order": 0.68, "charge": -1.0, "hydrogen_bonds_accepted": 0, "angle_from_the_leaving_atom": 118}, {"atoms": "Si2–O5", "group": "OH(Si)", "length_ang": 1.911, "bond_order": 0.39, "charge": -0.9, "hydrogen_bonds_accepted": 0, "angle_from_the_leaving_atom": 87}, {"atoms": "Si2–F9", "group": "F", "length_ang": 1.735, "bond_order": 0.48, "charge": -0.63, "hydrogen_bonds_accepted": 0, "angle_from_the_leaving_atom": 91}], "other_changing_bonds": [{"atoms": "O5–H37", "length_ang": 1.165, "bond_order": 0.46}, {"atoms": "O14–H37", "length_ang": 1.254, "bond_order": 0.38}]}, {"point": "intermediate 2", "what": "an adduct", "molecules": "Si₄CH₁₃O₃F + F⁻ + NH₄⁺ + 3 H₂O", "free_energy_at_25_C_kJ_per_mol": {"ωB97M-V": 56.3, "PBE0-D3(BJ)": 63.2, "r²SCAN-D4": 56.3, "LC-ωPBE-D3(BJ)": 61.1, "ωB97M-V in C-PCM": 61.7}, "energy_without_thermal_terms_by_ωB97M-V_kJ_per_mol": -18.1, "note": "It's the same molecule as intermediate 3, but for its conformer and any protons away from the centre, with a like group named as the one that leaves. So no saddle need be crossed between them.", "centre": "Si2", "centre's_charge": 1.81, "centre's_neighbours": [{"atoms": "Si2–O7", "group": "O(Si), which leaves", "length_ang": 1.673, "bond_order": 0.68, "charge": -0.99, "hydrogen_bonds_accepted": 1}, {"atoms": "Si2–C1", "group": "CH₃", "length_ang": 1.858, "bond_order": 0.8, "charge": -0.92, "angle_from_the_leaving_atom": 120}, {"atoms": "Si2–O3", "group": "O(Si)", "length_ang": 1.661, "bond_order": 0.69, "charge": -1.0, "hydrogen_bonds_accepted": 0, "angle_from_the_leaving_atom": 117}, {"atoms": "Si2–O5", "group": "OH(Si)", "length_ang": 1.966, "bond_order": 0.35, "charge": -0.87, "hydrogen_bonds_accepted": 0, "angle_from_the_leaving_atom": 87}, {"atoms": "Si2–F9", "group": "F", "length_ang": 1.72, "bond_order": 0.49, "charge": -0.63, "hydrogen_bonds_accepted": 0, "angle_from_the_leaving_atom": 92}]}, {"point": "intermediate 3", "what": "an adduct", "molecules": "Si₄CH₁₃O₃F + F⁻ + NH₄⁺ + 3 H₂O", "free_energy_at_25_C_kJ_per_mol": {"ωB97M-V": 57.5, "PBE0-D3(BJ)": 65.3, "r²SCAN-D4": 58.1, "LC-ωPBE-D3(BJ)": 61.0, "ωB97M-V in C-PCM": 67.9}, "energy_without_thermal_terms_by_ωB97M-V_kJ_per_mol": -12.6, "note": "It's the same molecule as intermediate 2, but for its conformer and any protons away from the centre, with a like group named as the one that leaves. So no saddle need be crossed between them.", "centre": "Si2", "centre's_charge": 1.81, "centre's_neighbours": [{"atoms": "Si2–O7", "group": "OH(Si), which leaves", "length_ang": 2.046, "bond_order": 0.3, "charge": -0.87, "hydrogen_bonds_accepted": 0}, {"atoms": "Si2–C1", "group": "CH₃", "length_ang": 1.854, "bond_order": 0.81, "charge": -0.9, "angle_from_the_leaving_atom": 90}, {"atoms": "Si2–O3", "group": "O(Si)", "length_ang": 1.652, "bond_order": 0.7, "charge": -1.0, "hydrogen_bonds_accepted": 0, "angle_from_the_leaving_atom": 82}, {"atoms": "Si2–O5", "group": "O(Si)", "length_ang": 1.662, "bond_order": 0.69, "charge": -0.99, "hydrogen_bonds_accepted": 1, "angle_from_the_leaving_atom": 86}, {"atoms": "Si2–F10", "group": "F", "length_ang": 1.718, "bond_order": 0.49, "charge": -0.6, "hydrogen_bonds_accepted": 1, "angle_from_the_leaving_atom": 175}], "imaginary_modes_counted_as_real_per_cm": ["66i"]}, {"point": "saddle 4", "what": "Between the two ends of its descents, Si2–O7 breaks.", "unstable_mode_per_cm": "45i", "that_mode_mostly_changes": ["Si2–O7"], "free_energy_at_25_C_kJ_per_mol": {"ωB97M-V": 59.2, "PBE0-D3(BJ)": 67.5, "r²SCAN-D4": 60.6, "LC-ωPBE-D3(BJ)": 63.4, "ωB97M-V in C-PCM": 69.7}, "energy_without_thermal_terms_by_ωB97M-V_kJ_per_mol": -12.4, "centre": "Si2", "centre's_charge": 1.81, "centre's_neighbours": [{"atoms": "Si2–O7", "group": "OH(Si), which leaves", "length_ang": 2.136, "bond_order": 0.26, "charge": -0.87, "hydrogen_bonds_accepted": 0}, {"atoms": "Si2–C1", "group": "CH₃", "length_ang": 1.85, "bond_order": 0.82, "charge": -0.9, "angle_from_the_leaving_atom": 89}, {"atoms": "Si2–O3", "group": "O(Si)", "length_ang": 1.645, "bond_order": 0.71, "charge": -1.0, "hydrogen_bonds_accepted": 0, "angle_from_the_leaving_atom": 81}, {"atoms": "Si2–O5", "group": "O(Si)", "length_ang": 1.656, "bond_order": 0.7, "charge": -0.99, "hydrogen_bonds_accepted": 1, "angle_from_the_leaving_atom": 84}, {"atoms": "Si2–F10", "group": "F", "length_ang": 1.704, "bond_order": 0.51, "charge": -0.6, "hydrogen_bonds_accepted": 1, "angle_from_the_leaving_atom": 175}], "other_imaginary_modes_counted_as_real_per_cm": ["85i"]}, "the products' complex"], "barrier_at_25_C_kJ_per_mol": {"ωB97M-V": 65.8, "PBE0-D3(BJ)": 71.5, "r²SCAN-D4": 61.8, "LC-ωPBE-D3(BJ)": 68.3, "ωB97M-V in C-PCM": 72.2}}, "net_reaction": {"about": "That bond's reaction with the neutral reagent, between separate molecules in the continuum with no explicit water, each at 1 mol/L but for water, which is pure. Against eight measured equilibria, ωB97M-V's net reactions are 28 kJ/mol (109%) too favourable for the four in which HF replaces a borate's OH, and 6 (47%) off on average for the rest. Against the NBS tables (Wagman et al., J. Phys. Chem. Ref. Data 11, Suppl. 2, 1982), ωB97M-V in SMD hydrates a lone HF 14 kJ/mol (43%) too weakly, and a water 4 kJ/mol (16%) too strongly, which by itself makes the side with HF too high.", "smiles": "C[Si](O[SiH3])(O[SiH3])O[SiH3] + F >> C[Si](F)(O[SiH3])O[SiH3] + O[SiH3]", "free_energy_at_25_C_kJ_per_mol": {"ωB97M-V": -31.0, "PBE0-D3(BJ)": -27.9, "r²SCAN-D4": -33.5, "LC-ωPBE-D3(BJ)": -26.1, "CCSD(T)": -29.7, "ωB97M-V in C-PCM": -27.6}, "energy_without_thermal_terms_by_ωB97M-V_kJ_per_mol": -24.2}, "starts_in_the_search": 10560, "series": ["Si(OSiH₃)₂R–OSiH₃, in which what changes is the group R on the centre", "Si–OSiH₃, with OSiH₃ or CH₃ on the centre, in which what changes is the number of CH₃ groups on the centre", "Si(OSiH₃)₂(CH₃)–OSiH₃ with each etchant"], "structures_ang": {"the separate cluster": ["C -0.436 2.514 -1.015", "Si -0.142 0.832 -0.345", "O -1.552 0.116 0.077", "Si -2.288 -0.923 1.121", "O 0.814 0.897 0.982", "Si 1.932 0.108 1.898", "O 0.594 -0.116 -1.459", "Si 0.783 -1.652 -2.021", "H 0.515 2.979 -1.320", "H -0.908 3.155 -0.255", "H -1.099 2.469 -1.893", "H -1.984 -0.538 2.520", "H -1.806 -2.304 0.877", "H -3.748 -0.852 0.884", "H 2.375 1.025 2.972", "H 1.325 -1.108 2.493", "H 3.090 -0.284 1.059", "H -0.543 -2.267 -2.273", "H 1.557 -1.586 -3.281", "H 1.519 -2.465 -1.022"], "the reactants' complex": ["C 1.221 -2.835 1.926", "Si 0.716 -1.481 0.793", "O 0.514 -0.059 1.586", "Si 1.286 0.973 2.629", "O 1.804 -1.219 -0.392", "Si 2.525 -1.797 -1.758", "O -0.721 -1.796 0.062", "Si -2.171 -2.563 0.309", "F -2.885 1.456 -1.510", "F -2.390 3.679 -1.882", "N 1.089 1.901 -1.365", "O -0.782 -0.001 -2.225", "O -2.029 1.301 1.056", "O -0.567 3.546 0.218", "H 1.343 -3.777 1.368", "H 2.178 -2.596 2.415", "H 0.461 -2.991 2.710", "H 2.078 0.191 3.606", "H 0.248 1.767 3.321", "H 2.181 1.867 1.858", "H 3.743 -2.556 -1.389", "H 2.892 -0.637 -2.602", "H 1.587 -2.681 -2.489", "H -3.120 -2.042 -0.698", "H -2.661 -2.277 1.678", "H -1.991 -4.023 0.137", "H -2.633 2.658 -1.727", "H 0.548 2.546 -0.737", "H 1.468 2.430 -2.156", "H 1.865 1.479 -0.846", "H 0.441 1.150 -1.717", "H -0.778 -0.701 -1.548", "H -1.598 0.520 -2.024", "H -1.270 0.694 1.107", "H -2.361 1.239 0.131", "H -1.167 3.808 -0.511", "H -1.069 2.826 0.666"], "saddle 1": ["C -0.210 1.728 0.303", "Si -0.518 -0.057 0.719", "O -0.409 -0.562 2.289", "Si 0.810 -0.982 3.315", "O -0.243 -1.216 -0.427", "Si -1.006 -2.522 -1.057", "O -2.238 -0.088 0.633", "Si -3.420 -0.457 1.709", "F 1.611 -0.132 0.833", "F 3.845 2.140 -1.296", "N 2.141 -0.151 -1.854", "O -0.264 0.499 -3.222", "O 3.225 1.830 1.017", "O -2.705 0.840 -1.933", "H 0.265 2.225 1.163", "H -1.148 2.254 0.076", "H 0.470 1.840 -0.553", "H 1.588 -2.144 2.824", "H 1.714 0.151 3.620", "H 0.141 -1.384 4.580", "H -1.498 -3.414 0.023", "H -2.154 -2.131 -1.910", "H -0.020 -3.258 -1.885", "H -4.721 -0.279 1.016", "H -3.320 -1.863 2.176", "H -3.384 0.440 2.892", "H 3.611 2.024 -0.305", "H 1.941 -0.275 -0.836", "H 2.518 -1.019 -2.245", "H 1.256 0.101 -2.350", "H 2.832 0.607 -1.958", "H -1.116 0.633 -2.739", "H -0.181 1.271 -3.801", "H 2.580 1.056 1.017", "H 3.980 1.551 1.558", "H -3.327 0.246 -2.378", "H -2.648 0.499 -1.010"], "intermediate 1": ["C -0.599 2.873 1.034", "Si -0.262 1.166 0.355", "O -1.069 0.599 -0.986", "Si -2.451 -0.199 -1.355", "O 0.804 0.121 1.167", "Si 1.018 -0.256 2.760", "O 1.082 1.707 -0.689", "Si 2.668 1.826 -0.298", "F -1.589 0.453 1.391", "F 0.601 -1.785 -2.774", "N 0.636 0.948 -3.306", "O -2.428 -2.008 2.021", "O -0.708 -3.649 0.674", "O 1.137 -2.108 -0.477", "H -1.470 2.924 1.701", "H 0.284 3.230 1.589", "H -0.748 3.575 0.198", "H -2.420 -1.601 -0.877", "H -2.561 -0.207 -2.835", "H -3.648 0.479 -0.800", "H 0.559 0.857 3.624", "H 2.469 -0.476 2.971", "H 0.293 -1.496 3.122", "H 3.378 0.524 -0.397", "H 3.305 2.760 -1.265", "H 2.868 2.364 1.073", "H 1.114 -1.269 0.038", "H 0.758 1.324 -2.330", "H 0.612 -0.088 -3.240", "H -0.246 1.288 -3.701", "H 1.411 1.244 -3.908", "H -2.119 -1.095 1.815", "H -2.312 -2.101 2.978", "H -0.309 -4.245 1.326", "H -1.330 -3.075 1.193", "H 0.449 -2.695 -0.044", "H 0.824 -1.911 -1.749"], "saddle 2": ["C -0.798 -0.638 1.386", "Si 0.825 -0.831 0.514", "O 2.217 -1.009 1.381", "Si 3.370 -2.149 1.658", "O 1.018 -0.318 -1.057", "Si 2.008 0.784 -1.802", "O 1.150 1.216 0.993", "Si 2.262 1.715 2.120", "F -0.586 2.701 0.308", "F 0.678 -2.456 0.088", "N -2.305 1.685 -1.438", "O -1.258 -0.794 -2.546", "O -4.329 0.222 -0.029", "O -3.138 -2.067 -0.983", "H -0.625 -0.311 2.423", "H -1.415 0.131 0.902", "H -1.361 -1.581 1.403", "H 2.799 -3.313 2.377", "H 4.417 -1.518 2.495", "H 3.968 -2.608 0.380", "H 3.318 0.859 -1.118", "H 1.380 2.122 -1.859", "H 2.203 0.290 -3.186", "H 2.059 3.177 2.299", "H 2.054 1.049 3.427", "H 3.646 1.485 1.653", "H -4.200 0.274 0.930", "H -2.655 2.412 -2.068", "H -3.098 1.275 -0.899", "H -1.597 2.097 -0.767", "H -2.659 -2.538 -0.283", "H -0.381 -0.760 -2.103", "H -1.090 -1.103 -3.449", "H -3.934 -0.646 -0.294", "H -1.878 0.921 -1.992", "H 0.364 1.899 0.688", "H -2.431 -1.677 -1.551"], "the products' complex": ["C -0.675 1.932 -1.824", "Si -0.383 2.249 -0.046", "O -1.533 1.616 0.893", "Si -2.327 1.115 2.244", "O 1.097 1.742 0.418", "Si 2.050 1.444 1.749", "O -0.027 -1.382 1.345", "Si 0.093 -2.132 2.809", "F -0.407 3.849 0.224", "F -0.156 -2.189 -2.500", "N -1.954 -1.524 -0.734", "O 1.133 -0.400 -3.867", "O 1.641 -1.907 -0.598", "O 2.672 0.439 -1.744", "H -1.668 2.305 -2.119", "H -0.631 0.853 -2.031", "H 0.087 2.433 -2.440", "H -1.365 0.844 3.336", "H -3.269 2.179 2.664", "H -3.078 -0.116 1.913", "H 3.032 2.546 1.868", "H 1.208 1.387 2.963", "H 2.756 0.164 1.540", "H 1.030 -1.416 3.712", "H 0.570 -3.531 2.649", "H -1.259 -2.133 3.416", "H 0.989 -2.086 -1.328", "H -2.406 -0.630 -0.947", "H -1.282 -1.797 -1.520", "H -1.397 -1.440 0.141", "H -2.677 -2.241 -0.616", "H 0.584 -1.079 -3.381", "H 0.501 0.265 -4.176", "H 2.113 -1.099 -0.906", "H 0.678 -1.552 0.642", "H 2.121 0.243 -2.542", "H 2.137 1.048 -1.207"], "saddle 3": ["C 1.771 1.993 -0.609", "Si 1.569 0.294 0.124", "O 2.540 -0.975 -0.352", "Si 3.918 -1.690 0.192", "O 0.474 -0.223 -1.354", "Si 0.959 -1.275 -2.555", "O 0.252 -0.040 1.110", "Si 0.000 0.288 2.715", "F 2.570 0.600 1.508", "F -3.436 -0.494 -0.950", "N -1.662 -1.997 0.261", "O -1.834 2.718 0.429", "O -3.778 0.962 1.209", "O -1.560 1.049 -1.667", "H 0.794 2.421 -0.876", "H 2.290 2.688 0.066", "H 2.353 1.917 -1.543", "H 5.045 -0.727 0.236", "H 4.245 -2.773 -0.766", "H 3.723 -2.278 1.540", "H 1.040 -2.669 -2.067", "H 2.237 -0.860 -3.174", "H -0.113 -1.200 -3.582", "H 0.852 -0.555 3.585", "H -1.422 -0.048 2.975", "H 0.230 1.719 3.016", "H -2.238 3.578 0.239", "H -2.421 -1.463 -0.260", "H -2.044 -2.386 1.129", "H -0.890 -1.339 0.487", "H -1.307 -2.768 -0.314", "H -2.335 0.435 -1.448", "H -2.566 2.163 0.805", "H -3.705 0.371 0.411", "H -3.451 0.428 1.949", "H -1.594 1.750 -0.961", "H -0.504 0.391 -1.506"], "intermediate 2": ["C 0.916 2.647 -0.529", "Si 1.451 0.929 -0.063", "O 2.627 0.121 -0.915", "Si 4.222 -0.237 -0.730", "O 0.281 0.224 -1.477", "Si 0.817 -0.613 -2.825", "O 0.533 0.028 1.006", "Si 0.426 0.086 2.659", "F 2.554 1.405 1.169", "F -2.068 0.685 -1.276", "N -2.753 -1.716 -0.229", "O -3.645 -0.545 2.227", "O -2.596 1.721 1.094", "O -0.112 -2.626 0.344", "H 1.246 2.869 -1.556", "H -0.182 2.726 -0.520", "H 1.330 3.410 0.144", "H 5.046 0.995 -0.691", "H 4.617 -1.051 -1.904", "H 4.451 -1.022 0.507", "H 1.408 -1.916 -2.456", "H 1.768 0.195 -3.617", "H -0.405 -0.853 -3.632", "H -0.754 -0.728 3.033", "H 0.237 1.478 3.128", "H 1.631 -0.498 3.293", "H -3.284 0.319 1.901", "H -3.399 -2.318 -0.747", "H -1.842 -2.200 -0.084", "H -3.157 -1.458 0.696", "H -2.571 -0.827 -0.753", "H 0.201 -1.703 0.460", "H -3.048 -0.807 2.944", "H -2.399 1.393 0.178", "H -3.233 2.441 0.975", "H 0.442 -2.997 -0.359", "H -0.759 0.441 -1.393"], "intermediate 3": ["C -0.923 -0.775 1.147", "Si 0.547 -0.846 0.019", "O 2.043 -1.273 0.574", "Si 3.029 -2.592 0.577", "O 0.487 -0.170 -1.498", "Si 1.435 0.900 -2.333", "O 1.138 1.005 0.663", "Si 2.479 1.288 1.620", "F -0.597 2.675 0.499", "F 0.184 -2.421 -0.563", "N -2.863 1.621 -0.456", "O -2.395 -2.978 -1.420", "O -2.214 -0.351 -2.363", "O -1.322 2.752 3.060", "H -0.784 -1.537 1.932", "H -1.079 0.195 1.633", "H -1.832 -1.050 0.592", "H 2.406 -3.715 1.317", "H 4.283 -2.190 1.256", "H 3.333 -3.022 -0.809", "H 2.854 0.760 -1.932", "H 0.984 2.293 -2.113", "H 1.289 0.566 -3.769", "H 2.440 0.468 2.851", "H 3.725 1.038 0.868", "H 2.411 2.723 1.990", "H -1.249 -0.300 -2.208", "H -2.670 0.870 -1.163", "H -3.374 1.214 0.334", "H -3.442 2.351 -0.881", "H -1.058 2.728 2.108", "H -1.465 -2.916 -1.119", "H -2.389 -3.652 -2.116", "H -2.433 -1.270 -2.088", "H -1.960 2.039 -0.105", "H 0.395 1.754 0.587", "H -1.413 1.820 3.307"], "saddle 4": ["C -0.941 -0.769 1.131", "Si 0.519 -0.899 0.001", "O 2.007 -1.290 0.583", "Si 3.058 -2.558 0.592", "O 0.488 -0.208 -1.504", "Si 1.448 0.873 -2.314", "O 1.136 1.042 0.646", "Si 2.449 1.318 1.634", "F -0.647 2.698 0.500", "F 0.152 -2.464 -0.563", "N -2.880 1.623 -0.469", "O -2.444 -2.978 -1.452", "O -2.223 -0.348 -2.382", "O -1.179 2.696 3.103", "H -0.801 -1.499 1.946", "H -1.087 0.221 1.576", "H -1.853 -1.060 0.590", "H 2.474 -3.715 1.313", "H 4.281 -2.105 1.291", "H 3.396 -2.961 -0.795", "H 2.857 0.748 -1.879", "H 0.972 2.260 -2.112", "H 1.341 0.532 -3.752", "H 2.370 0.506 2.869", "H 3.709 1.035 0.915", "H 2.407 2.756 1.997", "H -1.258 -0.307 -2.233", "H -2.675 0.874 -1.174", "H -3.399 1.212 0.314", "H -3.459 2.350 -0.901", "H -0.994 2.702 2.131", "H -1.517 -2.945 -1.142", "H -2.450 -3.649 -2.151", "H -2.450 -1.267 -2.111", "H -1.982 2.050 -0.105", "H 0.392 1.770 0.575", "H -1.218 1.757 3.334"]}, "run_times": ["search by a learned potential (OrbMol-v2) plus a model of solvation (37 atoms): 769 s on 32 vCPUs (Intel Xeon).", "convergence of saddles, with the descents to their ends, by B3LYP-D4 in C-PCM water, in PySCF, 6 runs (37 atoms): 621 to 1,407 s each on 16 vCPUs (AMD EPYC, Intel Xeon).", "relaxation of the lowest candidates by B3LYP-D4 in C-PCM water, in PySCF, 6 runs (37 atoms): 595 to 1,647 s each on 16 vCPUs (AMD EPYC, Intel Xeon).", "vibrations by B3LYP-D4 in C-PCM water, in PySCF, 10 runs (37 atoms): 1,148 to 2,982 s each on 32 vCPUs (AMD EPYC, Intel Xeon).", "def2-TZVPD single points in PySCF, in four functionals in SMD water, and in ωB97M-V also in C-PCM and a vacuum, 10 runs (37 atoms): 975 to 1,865 s each on 8 vCPUs (AMD EPYC, Intel Xeon).", "search by a learned potential (OrbMol-v2) plus a model of solvation, 3 runs (16 to 20 atoms): 174 to 483 s each on 16 vCPUs (AMD EPYC).", "relaxation of the lowest candidates by B3LYP-D4 in C-PCM water, in PySCF (20 atoms): 205 s on 8 vCPUs (AMD EPYC).", "vibrations by B3LYP-D4 in C-PCM water, in PySCF, 3 runs (16 to 20 atoms): 161 to 328 s each on 16 vCPUs (AMD EPYC).", "relaxation of the lowest candidates by B3LYP-D4 in C-PCM water, in PySCF, 4 runs (2 to 17 atoms): 12 to 230 s each on 4 vCPUs (AMD EPYC).", "search by a learned potential (OrbMol-v2) plus a model of solvation, 2 runs (2 to 6 atoms): 11 to 18 s each on 4 vCPUs (AMD EPYC).", "vibrations by B3LYP-D4 in C-PCM water, in PySCF, 2 runs (2 to 6 atoms): 7 to 21 s each on 4 vCPUs (AMD EPYC).", "def2-TZVPD single points in PySCF, in four functionals in SMD water, and in ωB97M-V also in C-PCM and a vacuum, 5 runs (2 to 20 atoms): 11 to 327 s each on 4 vCPUs (AMD EPYC)."]}